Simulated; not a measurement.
{"formula": "ZnCrP2O7", "space_group": "P2_1/c", "property": "magnetic ground state among collinear orders", "method": {"name": "r²SCAN+U (U = 1 eV on Cr)", "program": "dft", "known_error": "On oxides and halides with a U in our tests, it told rightly whether a magnet has a net moment or is an antiferromagnet in 158 of 184, missed measured ordered moments by 0.3 μB on average, and gave an order to 10 of 11 that really have none. Its competing phases and elements may have used any of our builds. Put on one zero, their energies agreed within 0.13 meV per atom in nine of ten, but about one magnetic run in fifty ended in another state."}, "notes": ["The moments are spins alone, and a site's is that within a sphere whose radius is about 0.4 of its atom's shortest bond.", "In our tests on oxides, the gap in r²SCAN with a U missed measured ones by 0.5 eV on average, and was about as often too wide as too narrow."], "caution": "Some of these results are doubtful; see the notes after them.", "structure": {"cell": {"a": 7.026, "b": 8.318, "c": 9.218, "beta": 109.81}, "sites": [["Zn", "4e", 0.1887, 0.0658, 0.3134], ["Cr", "4e", 0.2604, 0.062, 0.8886], ["P", "4e", 0.0403, 0.7277, 0.9735], ["P", "4e", 0.431, 0.7435, 0.2515], ["O", "4e", 0.0035, 0.0883, 0.6374], ["O", "4e", 0.0472, 0.611, 0.3939], ["O", "4e", 0.1124, 0.2424, 0.4409], ["O", "4e", 0.2557, 0.6898, 0.095], ["O", "4e", 0.3795, 0.5963, 0.8022], ["O", "4e", 0.3801, 0.2504, 0.2964], ["O", "4e", 0.4492, 0.6099, 0.3675]], "relaxed_in": "r²SCAN+U (U = 1 eV on Cr)", "starting_structure": "a calculated one from the Materials Project"}, "values": {"magnetic_order": "antiferromagnetic", "kind_of_order_is_decided_in_this_method": false, "net_moment_μB_per_formula_unit": 0.0, "site_moments_μB": {"Cr": [3.12, -3.12]}, "list_of_orders": [{"order": "the ground state's order (spins opposed in all of the Cr–Cr pairs at 3.45 Å, all at 4.88 Å and none at 6.40 Å)", "energy_meV_per_magnetic_atom": -0.4}, {"order": "spins opposed in all of the Cr–Cr pairs at 3.45 Å, none at 4.88 Å and none at 6.40 Å", "energy_meV_per_magnetic_atom": -0.3}, {"order": "spins opposed in all of the Cr–Cr pairs at 3.45 Å, none at 4.88 Å and half at 6.40 Å", "energy_meV_per_magnetic_atom": -0.2}, {"order": "spins opposed in all of the Cr–Cr pairs at 3.45 Å, all at 4.88 Å and half at 6.40 Å", "energy_meV_per_magnetic_atom": -0.1}, {"order": "parallel spins", "energy_meV_per_magnetic_atom": 0}]}, "ground_state": {"method": "r²SCAN+U", "program": "dft", "energy_above_hull_meV_per_atom": 40}, "notes_on_the_results": {"notes": ["By their coarse meshes of k-points, the list's energies can be several meV off.", "The lowest orders that were compared lie within 1 meV per magnetic atom of each other, so in this method the crystal would order only below about 10 K, if at all, unless other pairs of spins couple more strongly.", "Another structure of this formula, one from the Materials Project in space group P-1, lies 13 meV per atom below the crystal.", "The magnetic order is undecided, since the lowest states are too close to rank with confidence. One of them has a net moment of 4.0 μB per formula unit, and the values are for another. Spins are opposed in all of the Cr–Cr pairs at 3.45 Å and in all at 4.88 Å. The spins form alternating (110) layers, 1.9 to 3.2 Å apart.", "This is the lowest state found from 13 collinear starts. The list's distances and energies, per Cr, are from rougher runs with fewer k-points, on the structure relaxed from parallel spins. With the full k-points, and relaxed only where that promised a gain, this state lies 0.4 meV per Cr below parallel spins. Relaxing this order promised next to no gain, so its structure is the one to which the parallel start relaxed. In the rougher runs, an opposed order at +0.7 meV per Cr has a gap in r²SCAN+U that is 0.14 eV wider than parallel spins'. The list leaves out further states, from −0.1 up.", "The electrons with a U may settle in several states, and this is the lowest that a search found in this cell."]}}